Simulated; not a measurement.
{"formula": "Ir2AgZn9", "space_group": "P4/mmm", "property": "optical response and colour of a metal", "method": {"name": "r²SCAN", "program": "dft", "known_error": "In our tests on 21 metals, its reflectance near 633 nm missed the measured one by 4 percentage points in the median, but by 19 to 28 in copper, TiN and AuAl₂, and in an earlier test by 38 in VN."}, "notes": ["The spectrum is that of independent particles, without local fields or spin–orbit coupling. The free electrons' damping isn't calculated, but taken as 0.1 eV. The transitions between bands are smeared by 0.1 eV, and their lifetimes, which would smooth peaks and dips, are left out.", "A reflectance is a flat surface's at normal incidence, and the colour is that of its mirror reflection in daylight. They and ε are means over polarisations. The film is free-standing and has that mean ε, and the sunlight is AM1.5G. The sphere is far smaller than the wavelength, and a value for a range is a mean over photon energy.", "The lowest plasmon is taken as the first energy at which ε₁ rises through zero with an ε₂ under 2, or under 5 if that zero is sharp. The strongest peak of energy loss can lie far higher. Over 8 eV ε₁ often grazes zero, so the plasmon can be many eV wide, and another zero could have counted. Its energy hasn't been tested against measurement."], "values": {"unscreened_plasma_energy_of_free_electrons_eV": 5.8, "least_unscreened_plasma_energy_over_polarisations_eV": 4.24, "polarisation_of_plasmon_and_onset": "across c", "lowest_plasmon_eV": 14.6, "interband_onset_eV": null, "reflectance_percent": {"450 nm": 51, "550 nm": 62, "633 nm": 68, "650 nm": 69}, "permittivity_at_633_nm": {"ε1": -11, "ε2": 15}, "interband_ε2": {"0.5 eV": 81, "0.75 eV": 56, "1 eV": 62, "1.25 eV": 40, "1.5 eV": 23, "2 eV": 14, "3 eV": 11, "5 eV": 7.2}, "plasmonic_quality_−ε1/ε2_at_633_nm": 0.77, "colour_CIELAB": {"L*": 83, "a*": 1, "b*": 10, "C*": 10}, "sunlight_absorbed_by_an_opaque_piece_percent": 30, "daylight_through_a_10_nm_film_percent": 30, "width_of_hyperbolic_range_eV": 0.0, "absorption_of_a_small_sphere_in_water_um2_per_um3": {"400 to 700 nm": 21, "700 to 1350 nm": 2.9}, "mean_interband_ε2_from_800_to_2500_nm": 50}, "structure": {"cell": {"a": 3.83, "c": 11.438}, "sites": [["Ir", "2g", 0, 0, 0.3398], ["Ag", "1a", 0, 0, 0], ["Zn", "1c", 0.5, 0.5, 0], ["Zn", "2e", 0, 0.5, 0.5], ["Zn", "2h", 0.5, 0.5, 0.3362], ["Zn", "4i", 0, 0.5, 0.1765]], "relaxed_in": "r²SCAN", "starting_structure": "a calculated one from the Alexandria database"}, "ground_state": {"method": "r²SCAN", "program": "dft", "energy_above_hull_meV_per_atom": 51, "magnetic_order": "none"}, "notes_on_the_results": {"notes": ["The free electrons' plasma energy is 5.80 eV (6.4 across c and 4.2 along c). The plasmon is given for light polarised across c, where the crystal conducts best. That polarisation's ε₁ first rises through zero at 3.49 eV, but with an ε₂ of 11 that is too damped to count as a plasmon. The lowest zero that is sharp, or has little loss, is the plasmon at 14.60 eV.", "For light polarised across c, the ε₂ of the transitions between bands is already over 1 at 0.3 eV, the lowest energy that is looked at, so no onset is given. A clear window, in which it stays under 1 just above the plasmon, is looked for only where the plasmon lies under 5 eV.", "The absorption of a small sphere of it in water has no strong, clear peak between 0.5 and 5 eV, but rises to 74 μm² per μm³ by 5 eV. The sphere's plasmon needs ε₁ near −3.5 and a small ε₂.", "From 0.56 eV to 1.03 eV, ε₁ is negative for one polarisation and positive for another, and that is the widest of several such stretches. But to count as hyperbolic it has to be larger in size than ε₂ in both, and no such range is 0.05 eV wide. Within that stretch it comes nearest at 0.88 eV, where ε is −50 + 46i across c and 22 + 83i along c."]}, "run_times": {"this_property": ["r²SCAN single point with independent-particle optics (12 atoms, 384 k-points, 192-point k-mesh for the optics, 147 bands, k·p interpolation between the k-points): 94 s on 4 vCPUs (AMD EPYC)."]}}